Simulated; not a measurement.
{"formula": "Au8GaGe2", "space_group": "P2/m", "property": "relaxed structure and formation energy", "method": {"name": "r²SCAN", "program": "dft", "known_error": "On alloys and other crystals with few anions or none in our tests, it missed measured formation enthalpies by 0.05 eV per atom and volumes by 1.5% on average. Its competing phases and elements may have used any of our builds. Put on one zero, their energies agreed within 0.13 meV per atom in nine of ten, but about one magnetic run in fifty ended in another state."}, "notes": ["DFT took every step of the relaxation. No distortion of lower symmetry was looked for, except any that an order of spins or orbitals brings, so the crystal may be unstable against one.", "The values with spin–orbit coupling rest on a further run, with no atom moved. All the others leave it out.", "The hull is built from a list of measured and predicted phases of these elements, in the same method. Most of those were relaxed by a learned potential and then loosely by DFT, which in a few left the potential's cell as it was.", "In our tests the cohesive energies of 22 transition metals missed by 0.4 eV per atom on average, and a compound carries its elements' errors in proportion.", "The states at the Fermi level are averaged over about 0.1 eV.", "A label such as Au1 counts that element's sites, in the structure's order.", "The formation energy is relative to fcc Au, α-Ga and diamond Ge.", "Our list of phases has no other structure of this formula, so none was compared."], "caution": "Some of these results are doubtful; see the notes after them.", "structure": {"cell": {"a": 6.121, "b": 4.163, "c": 8.261, "beta": 105.61}, "sites": [["Au", "2m", 0.0887, 0, 0.6746], ["Au", "2m", 0.4336, 0, 0.1697], ["Au", "2n", 0.2183, 0.5, 0.3074], ["Au", "2n", 0.2382, 0.5, 0.9381], ["Ga", "1a", 0, 0, 0], ["Ge", "2n", 0.3337, 0.5, 0.626]], "relaxed_in": "r²SCAN", "before_relaxation": {"source": "a calculated one from the Alexandria database", "space_group": "P2/m", "cell": {"a": 6.412, "b": 4.115, "c": 8.326, "beta": 107.28}, "sites": [["Au", "2m", 0.0798, 0, 0.6766], ["Au", "2m", 0.4478, 0, 0.1757], ["Au", "2n", 0.2185, 0.5, 0.2963], ["Au", "2n", 0.2468, 0.5, 0.9385], ["Ga", "1a", 0, 0, 0], ["Ge", "2n", 0.3291, 0.5, 0.6197]]}}, "values": {"formation_energy_eV_per_atom": 0.026, "energy_above_hull_meV_per_atom": 68, "cohesive_energy_eV_per_atom": 3.43, "band_gap_eV": 0.0, "states_at_fermi_level_per_eV_per_atom": 0.32, "unenhanced_sommerfeld_coefficient_mJ_per_K2_per_mol_of_atoms": 0.75, "density_g_per_cm3": 14.67, "volume_Å3_per_atom": 18.43, "magnetic_order": "none", "formation_energy_with_spin_orbit_eV_per_atom": 0.022, "band_gap_with_spin_orbit_eV": 0.0, "states_at_fermi_level_with_spin_orbit_per_eV_per_atom": 0.32, "dimensions_of_bonding": 3, "is_polar": false, "nearest_neighbours_Å": {"Au–Ge": 2.53, "Au–Ga": 2.65}, "neighbours": {"Au1": "2 Ge at 2.66 Å, 6 Au at 2.79 to 2.97 Å and 1 Ga at 2.88 Å", "Au2": "1 Ga at 2.65 Å, 2 Ge at 2.81 Å and 8 Au (5 at 2.86, 1 at 3.12 and 2 at 3.18 Å)", "Au3": "2 Ge at 2.53 and 2.65 Å, 6 Au at 2.83 to 3.09 Å and 2 Ga at 3.28 Å", "Au4": "2 Ga at 2.67 Å, 1 Ge at 2.79 Å and 9 Au at 2.86 to 3.18 Å", "Ga": "12 Au (8 at 2.65 to 2.88 and 4 at 3.28 Å) [distorted cuboctahedron]", "Ge": "7 Au at 2.53 to 2.81 Å"}, "shortest_distances_of_other_pairs_Å": {"Ge–Ge": 3.28}, "lowest_mixture_of_other_formulas": [{"formula": "Au", "share_of_atoms": 0.591}, {"formula": "Au3Ga2", "space_group": "Pnma", "share_of_atoms": 0.227, "formation_energy_eV_per_atom": -0.187, "structure_is_from": "Alexandria"}, {"formula": "Ge", "share_of_atoms": 0.182}], "energy_above_that_mixture_meV_per_atom": 68}, "notes_on_the_results": {"notes": ["Started from a learned potential's guess instead, DFT relaxes the crystal into another form, which isn't clearly lower.", "The relaxed crystal is itself among the listed phases, one from Alexandria.", "No lower state came from starting with parallel spins."]}, "run_times": {"relaxation_and_ground_state": ["The learned potential PET-MAD, first guess at the structure, which DFT may not use (11 atoms): 14 s on 4 vCPUs (AMD EPYC).", "r²SCAN single point, 4 runs (11 atoms): from 14 s (168 k-points, light settings) to 20 s (50 k-points, spin-polarised) on 4 vCPUs (AMD EPYC), summing to 67 s.", "r²SCAN single point, 6 runs (11 atoms): from 8 s (160 k-points, spin-polarised, light settings) to 14 s (420 k-points) on 16 vCPUs (AMD EPYC), summing to 65 s.", "r²SCAN relaxation, 4 runs (11 atoms): from 9 s (80 k-points, 5 steps) to 32 s (420 k-points, 7 steps) on 16 vCPUs (AMD EPYC), summing to 83 s.", "r²SCAN single point with band energies (11 atoms, 240 k-points, bands at 324 k-points): 28 s on 16 vCPUs (AMD EPYC).", "r²SCAN single point with density of states (11 atoms, 96 k-points, 768-point k-mesh for the density of states): 19 s on 16 vCPUs (AMD EPYC).", "r²SCAN+SOC single point with density of states (11 atoms, 96 k-points, 768-point k-mesh for the density of states): 53 s on 16 vCPUs (AMD EPYC).", "Together these used 72 vCPU-minutes."]}}